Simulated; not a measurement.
{"formula": "CaScRh", "space_group": "P4/nmm", "property": "electric field gradients and quadrupole couplings", "method": {"name": "r²SCAN", "program": "dft", "known_error": "In our tests on 74 crystals, 83 quadrupole couplings of various elements lay typically 10% from the measured ones, and within 25% four times in five, though small ones can be far off."}, "notes": ["The gradients are for atoms at rest. Vzz is the tensor's principal value of largest size. A coupling is the size of eQVzz/h, for the isotope's tabulated quadrupole moment Q (Stone, IAEA, INDC(NDS)-0833, 2021)."], "caution": "Some of these results are doubtful; see the notes after them.", "structure": {"origin_choice": 2, "cell": {"a": 4.387, "c": 7.37}, "sites": [["Ca", "2c", 0.25, 0.25, 0.3627], ["Sc", "2a", 0.75, 0.25, 0], ["Rh", "2c", 0.25, 0.25, 0.7926]], "relaxed_in": "r²SCAN", "starting_structure": "a calculated one from the Alexandria database"}, "values": {"sites": {"Ca": {"Vzz_1e21_V_per_m2": 0.07, "asymmetry": 0.0, "isotope": "43Ca", "quadrupole_coupling_size_MHz": 0.073, "highest_NQR_line_MHz": 0.016}, "Sc": {"Vzz_1e21_V_per_m2": 0.78, "asymmetry": 0.0, "Vzz_axis": "along c", "isotope": "45Sc", "quadrupole_coupling_size_MHz": 4.13, "highest_NQR_line_MHz": 0.886}, "Rh": {"Vzz_1e21_V_per_m2": null}}}, "ground_state": {"method": "r²SCAN", "program": "dft", "energy_above_hull_meV_per_atom": 115, "magnetic_order": "none"}, "notes_on_the_results": {"notes": ["In 10²¹ V/m², Vzz comes out as +0.26 (asymmetry 0.00) at Rh. That isn't given as a value, since it changes much with the k-points.", "At Ca, a coarser mesh of k-points may change the gradient by up to a quarter, or by 0.04 × 10²¹ V/m² where it is small."]}, "run_times": {"this_property": ["r²SCAN single point with electric field gradients (6 atoms, 2,704 k-points): 9 s on 16 vCPUs (AMD EPYC).", "r²SCAN single point with electric field gradients (6 atoms, 1,200 k-points): 16 s on 4 vCPUs (AMD EPYC).", "Together these used 3.5 vCPU-minutes."]}}